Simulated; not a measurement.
{"material": "SnS₂ on Mo₀.₇₅W₀.₂₅S₂", "family": "stacked monolayers of unlike semiconductors", "design": {"first": "Mo0.75W0.25S2", "second": "SnS2"}, "what": "The band offsets of one monolayer on another. The barrier for an electron is the second sheet's conduction edge less the first's, and for a hole the first's valence edge less the second's. Where a sheet's two faces are of different elements, the one named last faces the other sheet. A polar sheet's free structure may be given either way up. No sheet's stability was tested. Structures are Cartesian, in Å.", "method": "Each free sheet is relaxed in r²SCAN+rVV10 within its structure type, after a rough relaxation in PBEsol. Its band edges against the vacuum are HSE06's, with r²SCAN's shift by spin–orbit coupling. A slightly strained common cell, relaxed in r²SCAN+rVV10, adds the dipole that joining makes. It stands for a twisted or incommensurate stack, on which the spacing and binding depend. The sheets' mixing of states and screening of each other are left out, as are excitons, and an alloy is one ordered cell. All is in VASP, without spin polarisation.", "check_against_measurements": {"summary": "No barrier for electrons was scored against a measurement in this family. Five between dichalcogenides of Mo, W or Pt were missed by 0.07 eV on average (Baranowski 2017, Li 2021, Catanzaro 2023, Zhao 2024, Zhang 2025). The one that was found for another sheet, from MoS₂ into BN, is converted from two measurements for holes that disagree (Xing 2020, Huberich 2026), and the calculation is 1.3 eV under their mean. The barrier for holes failed its check, mostly through doubtful measurements that it missed by up to 2.8 eV, as from WSe₂ into SnS₂ (Zribi 2019). It was 0.4 to 0.5 eV too small into BN from three dichalcogenides (Ulstrup 2019, Sushko 2020, Magorrian 2022), and 0.4 too large from MoSe₂ into PbI₂ (Xiao 2020). From WS₂ into GaS it is 0.97 eV, against 0.58 for stoichiometric GaS and 0.92 for a sulphur-poor film (Lu 2021). The least change below is a guess from those misses. No binding energy was checked.", "properties": {"barrier for electrons": {"bar": "unchecked", "least_change_taken_as_resolved": "0.6 eV"}}, "failed": {"barrier for holes": "an error in a change of 1.12 eV, against a bar of 0.35 and 1.07 for predicting no change, mostly through three doubtful measurements among nine"}}, "first": {"name": "Mo0.75W0.25S2", "formula": "Mo3WS8", "structure_type": "trigonal prisms, with the metals ordered in a 2×2 cell", "edges_against_the_facing_vacuum_eV": {"r2SCAN": {"valence": -6.063, "conduction": -4.268}, "HSE06": {"valence": -6.303, "conduction": -4.122}, "HSE06_with_spin_orbit_shift": {"valence": -6.196, "conduction": -4.132}}, "edges_in_this_cell's_zone": ["K", "K"], "gap_eV": 2.064, "least_direct_gap_eV": 2.064, "vacuum_rise_from_far_to_facing_side_eV": 0.0, "before_relaxing": {"symbols": ["S", "Mo", "S", "S", "Mo", "S", "S", "Mo", "S", "S", "W", "S"], "cell": [[6.3142, 0.0, 0.0], [-3.1571, 5.468258, 0.0], [0.0, 0.0, 17.153204]], "positions": [[-0.0, 1.822753, 7.0], [0.0, 0.0, 8.576602], [-0.0, 1.822753, 10.153204], [-1.57855, 4.556881, 7.0], [-1.57855, 2.734129, 8.576602], [-1.57855, 4.556881, 10.153204], [3.1571, 1.822753, 7.0], [3.1571, 0.0, 8.576602], [3.1571, 1.822753, 10.153204], [1.57855, 4.556881, 7.0], [1.57855, 2.734129, 8.576602], [1.57855, 4.556881, 10.153204]]}, "relaxed": {"symbols": ["S", "Mo", "S", "S", "Mo", "S", "S", "Mo", "S", "S", "W", "S"], "cell": [[6.349669, 0.0, 0.0], [-3.174834, 5.498974, 0.0], [0.0, 0.0, 17.115936]], "positions": [[0.002438, 1.834399, 7.001207], [-3.170105, 5.496244, 8.557968], [0.002438, 1.834399, 10.114729], [-1.587417, 4.582479, 7.0], [-1.587417, 2.754948, 8.557968], [-1.587417, 4.582479, 10.115936], [3.172396, 1.834399, 7.001207], [-0.00473, 5.496244, 8.557968], [3.172396, 1.834399, 10.114729], [1.587417, 4.579663, 7.001207], [1.587417, 2.749487, 8.557968], [1.587417, 4.579663, 10.114729]]}}, "second": {"name": "SnS2", "formula": "SnS2", "structure_type": "octahedra, like CdI₂", "edges_against_the_facing_vacuum_eV": {"r2SCAN": {"valence": -7.094, "conduction": -5.125}, "HSE06": {"valence": -7.396, "conduction": -4.936}, "HSE06_with_spin_orbit_shift": {"valence": -7.391, "conduction": -4.934}}, "edges_in_this_cell's_zone": ["0.28 Å⁻¹ from Γ", "M"], "gap_eV": 2.457, "least_direct_gap_eV": 2.74, "vacuum_rise_from_far_to_facing_side_eV": 0.0, "before_relaxing": {"symbols": ["S", "Sn", "S"], "cell": [[3.4892, 0.0, 0.0], [-1.7446, 3.021736, 0.0], [0.0, 0.0, 16.753491]], "positions": [[-0.0, 2.014491, 7.0], [0.0, 0.0, 8.376745], [1.7446, 1.007245, 9.753491]]}, "relaxed": {"symbols": ["S", "Sn", "S"], "cell": [[3.656027, 0.0, 0.0], [-1.828014, 3.166213, 0.0], [0.0, 0.0, 16.933342]], "positions": [[-0.0, 2.110808, 7.0], [-0.0, 0.0, 8.466671], [1.828014, 1.055404, 9.933342]]}}, "alignment": "type II, with electrons in SnS₂ and holes in Mo₀.₇₅W₀.₂₅S₂, 1.23 eV apart", "barriers_from_first_into_second_eV": {"electron": -0.838, "hole": 1.231}, "stack": {"principal_strains": [[0.0192, 0.0192], [-0.0181, -0.0181]], "spacing_A": 3.392, "rigid_binding_meV_per_A2": 15.03, "rise_of_second_sheet_by_the_dipole_eV": -0.037, "before_relaxing": {"symbols": ["S", "Mo", "S", "S", "Mo", "S", "S", "Mo", "S", "S", "W", "S", "S", "Mo", "S", "S", "Mo", "S", "S", "Mo", "S", "S", "W", "S", "S", "Mo", "S", "S", "Mo", "S", "S", "Mo", "S", "S", "W", "S", "S", "Mo", "S", "S", "Mo", "S", "S", "Mo", "S", "S", "W", "S", "S", "Sn", "S", "S", "Sn", "S", "S", "Sn", "S", "S", "Sn", "S", "S", "Sn", "S", "S", "Sn", "S", "S", "Sn", "S", "S", "Sn", "S", "S", "Sn", "S", "S", "Sn", "S", "S", "Sn", "S", "S", "Sn", "S", "S", "Sn", "S"], "cell": [[12.942916, 0.0, 0.0], [-6.471456, 11.208894, 0.0], [0.0, 0.0, 23.451278]], "positions": [[0.002485, 1.869584, 7.001207], [-3.230908, 5.601665, 8.557968], [0.002485, 1.869584, 10.114729], [-1.617864, 4.670373, 7.0], [-1.617864, 2.807789, 8.557968], [-1.617864, 4.670373, 10.115936], [3.233244, 1.869584, 7.001207], [-0.00482, 5.601665, 8.557968], [3.233244, 1.869584, 10.114729], [1.617865, 4.667503, 7.001207], [1.617864, 2.802224, 8.557968], [1.617865, 4.667503, 10.114729], [-3.233243, 7.474031, 7.001207], [-6.466636, 11.206112, 8.557968], [-3.233243, 7.474031, 10.114729], [-4.853592, 10.27482, 7.0], [-4.853592, 8.412236, 8.557968], [-4.853592, 10.27482, 10.115936], [-0.002484, 7.474031, 7.001207], [-3.240548, 11.206112, 8.557968], [-0.002484, 7.474031, 10.114729], [-1.617863, 10.27195, 7.001207], [-1.617864, 8.406671, 8.557968], [-1.617863, 10.27195, 10.114729], [6.473943, 1.869584, 7.001207], [3.24055, 5.601665, 8.557968], [6.473943, 1.869584, 10.114729], [4.853594, 4.670373, 7.0], [4.853594, 2.807789, 8.557968], [4.853594, 4.670373, 10.115936], [9.704702, 1.869584, 7.001207], [6.466638, 5.601665, 8.557968], [9.704702, 1.869584, 10.114729], [8.089322, 4.667503, 7.001207], [8.089322, 2.802224, 8.557968], [8.089322, 4.667503, 10.114729], [3.238215, 7.474031, 7.001207], [0.004822, 11.206112, 8.557968], [3.238215, 7.474031, 10.114729], [1.617866, 10.27482, 7.0], [1.617866, 8.412236, 8.557968], [1.617866, 10.27482, 10.115936], [6.468974, 7.474031, 7.001207], [3.23091, 11.206112, 8.557968], [6.468974, 7.474031, 10.114729], [4.853594, 10.27195, 7.001207], [4.853594, 8.406671, 8.557968], [4.853594, 10.27195, 10.114729], [9.270481, 1.319631, 16.451278], [10.763894, 2.756668, 14.984607], [8.772676, 3.331484, 13.517936], [6.781459, 3.906299, 16.451278], [8.274872, 5.343336, 14.984607], [6.283654, 5.918151, 13.517936], [5.785849, 0.457408, 16.451278], [7.279263, 1.894445, 14.984607], [5.288045, 2.469261, 13.517936], [4.292437, 6.492967, 16.451278], [5.78585, 7.930004, 14.984607], [3.794632, 8.504819, 13.517936], [3.296827, 3.044076, 16.451278], [4.790241, 4.481113, 14.984607], [2.799023, 5.055929, 13.517936], [-4.170238, 10.80408, 16.451278], [3.794631, 1.032223, 14.984607], [1.803413, 1.607038, 13.517936], [1.803415, 9.079634, 16.451278], [3.296828, 10.516671, 14.984607], [1.305611, 11.091487, 13.517936], [0.807806, 5.630744, 16.451278], [2.301219, 7.067781, 14.984607], [0.310001, 7.642597, 13.517936], [-0.187804, 2.181853, 16.451278], [1.305609, 3.61889, 14.984607], [-0.685608, 4.193706, 13.517936], [5.288046, 9.941857, 16.451278], [0.31, 0.17, 14.984607], [11.261698, 0.744816, 13.517936], [-1.681216, 8.217412, 16.451278], [-0.187803, 9.654449, 14.984607], [-2.179021, 10.229265, 13.517936], [10.26609, 4.768521, 16.451278], [-1.183412, 6.205558, 14.984607], [-3.17463, 6.780374, 13.517936], [7.777068, 7.355189, 16.451278], [-3.672434, 8.792226, 14.984607], [7.279264, 9.367042, 13.517936]]}, "relaxed": {"symbols": ["S", "Mo", "S", "S", "Mo", "S", "S", "Mo", "S", "S", "W", "S", "S", "Mo", "S", "S", "Mo", "S", "S", "Mo", "S", "S", "W", "S", "S", "Mo", "S", "S", "Mo", "S", "S", "Mo", "S", "S", "W", "S", "S", "Mo", "S", "S", "Mo", "S", "S", "Mo", "S", "S", "W", "S", "S", "Sn", "S", "S", "Sn", "S", "S", "Sn", "S", "S", "Sn", "S", "S", "Sn", "S", "S", "Sn", "S", "S", "Sn", "S", "S", "Sn", "S", "S", "Sn", "S", "S", "Sn", "S", "S", "Sn", "S", "S", "Sn", "S", "S", "Sn", "S"], "cell": [[12.942916, 0.0, 0.0], [-6.471456, 11.208894, 0.0], [0.0, 0.0, 23.450196]], "positions": [[0.004432, 1.869696, 7.006087], [-3.23137, 5.602345, 8.541226], [0.004025, 1.870585, 10.083147], [-1.619639, 4.670459, 7.002342], [-1.618888, 2.808813, 8.543933], [-1.623416, 4.673688, 10.079449], [3.231947, 1.870888, 7.003881], [-0.007423, 5.60026, 8.53975], [3.235022, 1.870689, 10.08292], [1.618704, 4.664782, 7.00487], [1.61842, 2.801282, 8.543951], [1.614911, 4.664531, 10.079551], [-3.23202, 7.474507, 7.002934], [-6.465681, 11.205993, 8.544406], [-3.23207, 7.479556, 10.072872], [-4.855018, 10.276143, 7.002903], [-4.854699, 8.415111, 8.541547], [-4.851148, 10.27856, 10.081452], [-0.003936, 7.474351, 7.0], [-3.240523, 11.206939, 8.541206], [-0.007301, 7.473252, 10.070644], [-1.616783, 10.270777, 7.002481], [-1.617389, 8.406918, 8.53774], [-1.612148, 10.270634, 10.071475], [6.476583, 1.870419, 7.00515], [3.240802, 5.599556, 8.543037], [6.479146, 1.868495, 10.080829], [4.852611, 4.670877, 7.004099], [4.854379, 2.808804, 8.543696], [4.852206, 4.670254, 10.086503], [9.70335, 1.870486, 7.004307], [6.464916, 5.602168, 8.544133], [9.702795, 1.869728, 10.084524], [8.089587, 4.665643, 7.005514], [8.090629, 2.802283, 8.54391], [8.08895, 4.668509, 10.081942], [3.240764, 7.473642, 7.004664], [0.008026, 11.205518, 8.539964], [3.237576, 7.469438, 10.078774], [1.617664, 10.275436, 7.001715], [1.617621, 8.411639, 8.539209], [1.618706, 10.270033, 10.077072], [6.467023, 7.475027, 7.004099], [3.23072, 11.205273, 8.54322], [6.467208, 7.476696, 10.084041], [4.854677, 10.269924, 7.005849], [4.853752, 8.405809, 8.543855], [4.854707, 10.268077, 10.082851], [9.270974, 1.319723, 16.449463], [10.764101, 2.755106, 14.960134], [8.773513, 3.330433, 13.468713], [6.780246, 3.905671, 16.448667], [8.27425, 5.341135, 14.960569], [6.284245, 5.916622, 13.468626], [5.784173, 0.457058, 16.450105], [7.277978, 1.894334, 14.960668], [5.28481, 2.472492, 13.46945], [4.292395, 6.493825, 16.448503], [5.787367, 7.930484, 14.960363], [3.795277, 8.508622, 13.470638], [3.296622, 3.044728, 16.449064], [4.789221, 4.48146, 14.95965], [2.803038, 5.055961, 13.47012], [-4.172086, 10.806852, 16.449829], [3.793234, 1.033472, 14.961343], [1.801536, 1.605537, 13.46886], [1.806296, 9.080138, 16.449998], [3.298452, 10.517785, 14.96072], [1.301966, 11.097591, 13.473425], [0.808069, 5.630898, 16.449685], [2.30219, 7.068545, 14.961717], [0.311588, 7.644205, 13.478735], [-0.188653, 2.179742, 16.449722], [1.304687, 3.619122, 14.960516], [-0.67864, 4.193023, 13.471396], [5.287175, 9.943697, 16.449372], [0.309834, 0.170343, 14.959939], [11.262237, 0.745558, 13.467413], [-1.680008, 8.217514, 16.450196], [-0.186747, 9.65517, 14.963909], [-2.18358, 10.227509, 13.477238], [-2.677084, 4.76624, 16.449502], [-1.184462, 6.204657, 14.963012], [-3.174036, 6.775802, 13.4759], [7.777259, 7.355448, 16.44981], [-3.672073, 8.792243, 14.96333], [7.277494, 9.362218, 13.47069]]}}, "run_times": ["r²SCAN+rVV10 relaxation of a free sheet in VASP, on 5×5 k-points (12 atoms): 1,232 s on 16 vCPUs (AMD EPYC).", "r²SCAN and HSE06 bands of a free sheet in VASP, on 6×6 k-points (12 atoms): 206 s on 60 vCPUs (Intel Xeon).", "r²SCAN bands of a free sheet with spin–orbit coupling in VASP, on 6×6 k-points (12 atoms): 203 s on 60 vCPUs (Intel Xeon).", "r²SCAN+rVV10 relaxation of a free sheet in VASP, on 9×9 k-points (3 atoms): 256 s on 16 vCPUs (AMD EPYC).", "r²SCAN and HSE06 bands of a free sheet in VASP, on 18×18 k-points (3 atoms): 174 s on 16 vCPUs (Intel Xeon).", "r²SCAN bands of a free sheet with spin–orbit coupling in VASP, on 36×36 k-points (3 atoms): 240 s on 16 vCPUs (Intel Xeon).", "r²SCAN+rVV10 search for the stack's spacing in VASP, on 2×2 k-points (87 atoms): 1,466 s on 60 vCPUs (AMD EPYC).", "r²SCAN+rVV10 relaxation of the stack in VASP, on 2×2 k-points (87 atoms): 2,310 s on 60 vCPUs (AMD EPYC).", "r²SCAN+rVV10 energy and dipole of the stack in VASP, on 2×2 k-points (87 atoms): 1,057 s on 60 vCPUs (Intel Xeon).", "r²SCAN+rVV10 energy and dipole of the stack's lower sheet in VASP, on 2×2 k-points (48 atoms): 345 s on 60 vCPUs (Intel Xeon).", "r²SCAN+rVV10 energy and dipole of the stack's upper sheet in VASP, on 2×2 k-points (39 atoms): 429 s on 60 vCPUs (AMD EPYC)."]}